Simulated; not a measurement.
{"formula": "NaTlPu2Cl8", "space_group": "P2/m", "property": "Bader charges", "method": {"name": "r²SCAN+U (U = 1 eV on Pu), with Bader's analysis of the density", "program": "our DFT code", "known_error": "In our tests on over 100 crystals, our DFT code's and VASP's mean charges of an element differed by 0.01 e in the median, and by about 0.3 e at most, in perchlorates, where our DFT code's match a calculation with all the electrons."}, "notes": ["A Bader charge is not an oxidation state: in a salt it's usually smaller, and in an alloy it also counts how the atoms share the space.", "Our own script averages the atoms' charges, and gives any maximum of the density on a bond between two like atoms of a non-metal or metalloid to those atoms.", "The values leave out spin–orbit coupling.", "The remaining notes are on the crystal's structure and ground state.", "With spin–orbit coupling a gap in r²SCAN+U is usually too narrow, so it needn't be nearer the real one than the gap without.", "r²SCAN+U can choose the wrong magnetic order, or give one to a crystal that really has none."], "caution": "The crystal's structure or ground state is in some doubt; see the notes after the results.", "structure": {"cell": {"a": 6.619, "b": 8.678, "c": 6.674, "beta": 93.46}, "sites": [["Na", "1a", 0, 0, 0], ["Tl", "1b", 0, 0.5, 0], ["Pu", "2l", 0.5, 0.244, 0.5], ["Cl", "2m", 0.2795, 0, 0.6482], ["Cl", "2n", 0.2826, 0.5, 0.6249], ["Cl", "4o", 0.2566, 0.2254, 0.1666]], "relaxed_in": "r²SCAN+U (U = 1 eV on Pu)", "starting_structure": "a calculated one from the Alexandria database"}, "values": {"mean_charges_e": {"Na": 0.9, "Tl": 0.77, "Pu": 2.08, "Cl": -0.73}, "mean_basin_volumes_Å3": {"Na": 10.0, "Tl": 32.0, "Pu": 21.1, "Cl": 35.8}}, "ground_state": {"method": "r²SCAN+U", "program": "our DFT code", "energy_above_hull_meV_per_atom": 62, "magnetic_order": "antiferromagnetic"}, "notes_on_the_results": {"notes": ["The basins leave out 3% of the cell, where the density is under 0.001 electrons per bohr³.", "The remaining notes are on the crystal's structure and ground state.", "The ground state's moments on plutonium are the spins alone, without the orbital moments that spin–orbit coupling brings. The real moments on plutonium, and their order, may be quite different, or they may vanish."]}, "run_times": {"this_property": ["Our DFT code, r²SCAN+U single point with Bader charges (12 atoms, 96 k-points, spin-polarised): 62 s on 16 vCPUs (Intel Xeon)."]}}